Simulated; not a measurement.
{"formula": "Cs2S5O16", "space_group": "P2_1", "property": "Bader charges", "method": {"name": "r²SCAN, with Bader's analysis of the density", "program": "our DFT code", "known_error": "In our tests on over 100 crystals, our DFT code's and VASP's mean charges of an element differed by 0.01 e in the median, and by about 0.3 e at most, in perchlorates, where our DFT code's match a calculation with all the electrons."}, "notes": ["Sites are numbered by element in the order of the structure's list, and are given only where an element's atoms differ by 0.05 e or more.", "A Bader charge is not an oxidation state: in a salt it's usually smaller, and in an alloy it also counts how the atoms share the space.", "Our own script averages the atoms' charges, and gives any maximum of the density on a bond between two like atoms of a non-metal or metalloid to those atoms.", "The remaining notes are on the crystal's structure and ground state.", "The gap in r²SCAN is typically 20 to 30% too narrow, by our tests."], "structure": {"cell": {"a": 9.038, "b": 8.747, "c": 9.88, "beta": 101.46}, "sites": [["Cs", "2a", 0.1172, 0, 0.3548], ["Cs", "2a", 0.3604, 0.2471, 0.8982], ["S", "2a", -0.0007, 1.0005, 0.7232], ["S", "2a", 0.123, 0.8064, 0.9842], ["S", "2a", 0.3048, 0.4397, 0.2325], ["S", "2a", 0.3426, 0.6396, 0.713], ["S", "2a", 0.4716, 0.6301, 0.4467], ["O", "2a", 0.0051, 0.3378, 0.9546], ["O", "2a", 0.0327, 0.3676, 0.3604], ["O", "2a", 0.0329, 0.1414, 0.663], ["O", "2a", 0.1124, 0.6804, 0.8904], ["O", "2a", 0.1093, 0.9781, 0.8573], ["O", "2a", 0.1575, 0.5433, 0.2159], ["O", "2a", 0.2284, 0.5346, 0.6487], ["O", "2a", 0.266, 0.2826, 0.2169], ["O", "2a", 0.2685, 0.8497, 0.0605], ["O", "2a", 0.3219, 0.7992, 0.6871], ["O", "2a", 0.3647, 0.7471, 0.3983], ["O", "2a", 0.3809, 0.4619, 0.3889], ["O", "2a", 0.3912, 0.5106, 0.1444], ["O", "2a", 0.3888, 0.1261, 0.5997], ["O", "2a", 0.4396, 0.5916, 0.8385], ["O", "2a", 0.4955, 0.5958, 0.5969]], "relaxed_in": "r²SCAN", "starting_structure": "a calculated one from the Materials Cloud three-dimensional crystals database, as copied in the data set Massive Atomic Diversity"}, "values": {"mean_charges_e": {"Cs": 0.95, "S": 3.87, "O": -1.33}, "charges_of_unlike_sites_e": {"S1": 3.91, "S2": 3.79, "S3": 3.96, "S4": 3.79, "S5": 3.89, "O1": -1.35, "O2": -1.36, "O3": -1.36, "O4": -1.34, "O5": -1.26, "O6": -1.27, "O7": -1.34, "O8": -1.36, "O9": -1.34, "O10": -1.32, "O11": -1.36, "O12": -1.24, "O13": -1.37, "O14": -1.36, "O15": -1.35, "O16": -1.27}, "mean_basin_volumes_Å3": {"Cs": 37.5, "S": 4.2, "O": 17.3}}, "ground_state": {"method": "r²SCAN", "program": "our DFT code", "energy_above_hull_meV_per_atom": 0, "magnetic_order": "none"}, "notes_on_the_results": {"notes": ["The basins leave out 3% of the cell, where the density is under 0.001 electrons per bohr³."]}, "run_times": {"this_property": ["Our DFT code, r²SCAN single point with Bader charges (46 atoms, 60 k-points): 55 s on 16 vCPUs (AMD EPYC)."]}}